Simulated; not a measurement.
{"material": "amorphous HfO₂", "defect": "interstitial C", "method": "These results are calculated by density functional theory, in the hybrid HSE06 unless a key names another functional. The film is modelled by 6 periodic cells, with no surface, which were chosen from 12 for a low energy and a wide gap. First the learned potential PET-MAD-S 1.6 quenched them from the melt at about 70 K/ps, with springs to keep hot anions from pairing. r²SCAN then aged each by keeping whichever of over 100 local disturbances lowered it, and r²SCAN+rVV10 relaxed it to zero stress. Plain r²SCAN then relaxed its atoms once more. Each site is a random hollow of a cell. The film only relaxes about the defect, and isn't melted or annealed with it, so an impurity that was there during growth may be bonded otherwise. The search can move the defect by a bond or more, and to another place at each charge. Our plane-wave PAW DFT code relaxed each charge at fixed volume and spin, first in r²SCAN (500 eV) from distorted starts and from the neighbouring charges' structures, and then in HSE06 (450 eV) from the best of those, at Γ. Spin–orbit coupling and zero-point motion are left out. Charged cells have Kumagai and Oba's correction, and vertical levels that of Gake et al., both in our own code, with the film's dielectric constants from perturbation theory in r²SCAN, at Γ in one to three of its cells.", "known_error": "In our tests, mostly on vacancies, H and main-group guests in oxides and nitrides, a site's thermodynamic level in HSE06 moved by 0.05 eV in VASP at the same structures (root mean square), by 0.2 in a cell four times as large, and by 0.2 with 60% more starts, which moved a mean of six sites by 0.1. Most hardly moved, and a few by 1 eV or more. Those starts moved HSE06's vertical levels by 0.4 eV, and formation energies in both HSE06 and r²SCAN by 0.2, apart from two sites in Si₃N₄. Where we compared them, HSE06's gaps of such cells lay from about 1.5 eV under measured ones (SiO₂ and AlN) to about 1 over (Nb₂O₅), so whether a level near an edge is in a real film's gap isn't settled.", "check_against_measurements": "In HSE06, eleven vertical levels in amorphous oxides were 0.9 eV from measured absorption, photoemission and detrapping energies (root mean square), which misses our bar of 0.6, though an absorption also has the attraction that these leave out. The error in a change was 1.2 eV, against 2.1 for predicting none. HSE06's thermodynamic levels in two silicate glasses failed against redox potentials in melts: under 80% of pairs were in order, and changes were worse than predicting none. A melt compensates each charge and these cells don't, and the errors follow the defect's charge, by about 1 eV for each unit.", "definitions": "A level is the Fermi level at which two relaxed charges are equal in energy, whatever barrier lies between them. A vertical level keeps the atoms of its first charge, and has no attraction between electron and hole. Each method's edges are its own highest filled and lowest empty levels of the same cell with nothing added. They can be tail states, and they and the film's own traps can lie on the miscoordinated atoms that a fast quench leaves. U is the level at which a charge gains an electron less that at which it loses one. It is given only at sites where every carrier is on or beside the defect, and the spin on the C changes in both steps with no bond between anions made or broken, so its mean needn't be the difference of the mean levels. A carrier counts as spread if under about half of it lies in a sphere of 15 atoms' volume. So small a cell can't hold a shallow, hydrogen-like state. A state with no unpaired electron is spin-restricted. Each method has its own state of each charge, which is the lowest that it found, except that one with a spread carrier has to be 0.7 eV lower to count, and one with a carrier trapped elsewhere 0.5 eV. Charges that weren't tried can be lower, as the film itself can trap further carriers. A bond is any contact within 0.45 Å of the covalent radii's sum that no third atom bridges at over 80°. Formation energies have the Fermi level at the method's own valence edge, and exchange atoms with graphite. They leave out what the glass itself gained, where undoing the defect shows a gain. If the C held all the change, its formal valence would be the charge.", "charges_tried": ["+4", "+3", "+2", "+1", "0", "−1", "−2", "−3", "−4"], "sites": 6, "levels": [{"charges": "+4/+3", "above_valence_edge_in_hse06_ev": {"mean": 3.77, "standard_deviation": 0.2, "sites": 6}, "below_conduction_edge_in_hse06_ev": {"mean": 1.85, "standard_deviation": 0.18, "sites": 6}, "above_valence_edge_by_site_in_hse06_ev": [3.91, 3.43, 3.62, 3.85, 3.95, 3.83], "above_valence_edge_in_r2scan_ev": {"mean": 2.89, "standard_deviation": 0.22, "sites": 6}}, {"charges": "+3/+2", "above_valence_edge_in_hse06_ev": {"mean": 2.02, "standard_deviation": 0.26, "sites": 6}, "below_conduction_edge_in_hse06_ev": {"mean": 3.6, "standard_deviation": 0.34, "sites": 6}, "above_valence_edge_by_site_in_hse06_ev": [2.11, 1.98, 1.59, 2.41, 2.04, 1.97], "above_valence_edge_in_r2scan_ev": {"mean": 1.2, "standard_deviation": 0.33, "sites": 6}}, {"charges": "+2/+1", "above_valence_edge_in_hse06_ev": {"mean": 3.8, "standard_deviation": 0.45, "sites": 6}, "below_conduction_edge_in_hse06_ev": {"mean": 1.82, "standard_deviation": 0.41, "sites": 6}, "above_valence_edge_by_site_in_hse06_ev": [4.5, 3.24, 3.9, 3.64, 3.47, 4.02], "above_valence_edge_in_r2scan_ev": {"mean": 2.91, "standard_deviation": 0.49, "sites": 6}}, {"charges": "+1/0", "above_valence_edge_in_hse06_ev": {"mean": 3.72, "standard_deviation": 0.36, "sites": 6}, "below_conduction_edge_in_hse06_ev": {"mean": 1.89, "standard_deviation": 0.28, "sites": 6}, "above_valence_edge_by_site_in_hse06_ev": [3.79, 3.43, 4.3, 3.28, 3.68, 3.85], "above_valence_edge_in_r2scan_ev": {"mean": 2.89, "standard_deviation": 0.33, "sites": 6}, "notes_on_hse06": ["At 3 of the 6 sites neither charge is the lowest anywhere in the gap."]}, {"charges": "0/−1", "above_valence_edge_in_hse06_ev": {"mean": 3.72, "standard_deviation": 0.29, "sites": 6}, "below_conduction_edge_in_hse06_ev": {"mean": 1.89, "standard_deviation": 0.38, "sites": 6}, "above_valence_edge_by_site_in_hse06_ev": [3.52, 4.15, 3.46, 3.62, 3.57, 4.01], "above_valence_edge_in_r2scan_ev": {"mean": 2.86, "standard_deviation": 0.3, "sites": 6}, "notes_on_hse06": ["At 3 of the 6 sites neither charge is the lowest anywhere in the gap."]}, {"charges": "−1/−2", "above_valence_edge_in_hse06_ev": {"mean": 3.47, "standard_deviation": 0.33, "sites": 6}, "below_conduction_edge_in_hse06_ev": {"mean": 2.14, "standard_deviation": 0.25, "sites": 6}, "above_valence_edge_by_site_in_hse06_ev": [3.12, 3.04, 3.72, 3.45, 3.81, 3.69], "above_valence_edge_in_r2scan_ev": {"mean": 2.71, "standard_deviation": 0.28, "sites": 6}, "notes_on_hse06": ["At 1 of the 6 sites neither charge is the lowest anywhere in the gap."]}, {"charges": "−2/−3", "above_valence_edge_in_hse06_ev": {"mean": 4.54, "standard_deviation": 0.66, "sites": 6}, "below_conduction_edge_in_hse06_ev": {"mean": 1.08, "standard_deviation": 0.67, "sites": 6}, "above_valence_edge_by_site_in_hse06_ev": [4.49, 4.99, 4.61, 4.74, 5.12, 3.29], "above_valence_edge_in_r2scan_ev": {"mean": 3.57, "standard_deviation": 0.64, "sites": 6}, "notes_on_hse06": ["At 1 of the 6 sites neither charge is the lowest anywhere in the gap."]}, {"charges": "−3/−4", "above_valence_edge_in_hse06_ev": {"mean": 3.61, "standard_deviation": 0.49, "sites": 6}, "below_conduction_edge_in_hse06_ev": {"mean": 2.0, "standard_deviation": 0.52, "sites": 6}, "above_valence_edge_by_site_in_hse06_ev": [3.02, 4.27, 3.79, 3.24, 4.01, 3.35], "above_valence_edge_in_r2scan_ev": {"mean": 2.87, "standard_deviation": 0.5, "sites": 6}}, {"charges": "+4/+2", "above_valence_edge_in_hse06_ev": {"mean": 2.89, "standard_deviation": 0.2, "sites": 6}, "below_conduction_edge_in_hse06_ev": {"mean": 2.73, "standard_deviation": 0.24, "sites": 6}, "above_valence_edge_by_site_in_hse06_ev": [3.01, 2.71, 2.6, 3.13, 2.99, 2.9], "above_valence_edge_in_r2scan_ev": {"mean": 2.04, "standard_deviation": 0.22, "sites": 6}}, {"charges": "+2/0", "above_valence_edge_in_hse06_ev": {"mean": 3.76, "standard_deviation": 0.35, "sites": 6}, "below_conduction_edge_in_hse06_ev": {"mean": 1.86, "standard_deviation": 0.28, "sites": 6}, "above_valence_edge_by_site_in_hse06_ev": [4.15, 3.34, 4.1, 3.46, 3.58, 3.94], "above_valence_edge_in_r2scan_ev": {"mean": 2.9, "standard_deviation": 0.35, "sites": 6}}, {"charges": "+1/−1", "above_valence_edge_in_hse06_ev": {"mean": 3.72, "standard_deviation": 0.18, "sites": 6}, "below_conduction_edge_in_hse06_ev": {"mean": 1.89, "standard_deviation": 0.2, "sites": 6}, "above_valence_edge_by_site_in_hse06_ev": [3.66, 3.79, 3.88, 3.45, 3.63, 3.93], "above_valence_edge_in_r2scan_ev": {"mean": 2.87, "standard_deviation": 0.17, "sites": 6}, "notes_on_hse06": ["At 4 of the 6 sites neither charge is the lowest anywhere in the gap."]}, {"charges": "0/−2", "above_valence_edge_in_hse06_ev": {"mean": 3.6, "standard_deviation": 0.17, "sites": 6}, "below_conduction_edge_in_hse06_ev": {"mean": 2.02, "standard_deviation": 0.2, "sites": 6}, "above_valence_edge_by_site_in_hse06_ev": [3.32, 3.6, 3.59, 3.53, 3.69, 3.85], "above_valence_edge_in_r2scan_ev": {"mean": 2.78, "standard_deviation": 0.16, "sites": 6}, "notes_on_hse06": ["At 1 of the 6 sites neither charge is the lowest anywhere in the gap."]}, {"charges": "−1/−3", "above_valence_edge_in_hse06_ev": {"mean": 4.01, "standard_deviation": 0.33, "sites": 6}, "below_conduction_edge_in_hse06_ev": {"mean": 1.61, "standard_deviation": 0.32, "sites": 6}, "above_valence_edge_by_site_in_hse06_ev": [3.8, 4.02, 4.16, 4.09, 4.47, 3.49], "above_valence_edge_in_r2scan_ev": {"mean": 3.14, "standard_deviation": 0.33, "sites": 6}, "notes_on_hse06": ["At 5 of the 6 sites neither charge is the lowest anywhere in the gap."]}, {"charges": "−2/−4", "above_valence_edge_in_hse06_ev": {"mean": 4.08, "standard_deviation": 0.5, "sites": 6}, "below_conduction_edge_in_hse06_ev": {"mean": 1.54, "standard_deviation": 0.53, "sites": 6}, "above_valence_edge_by_site_in_hse06_ev": [3.75, 4.63, 4.2, 3.99, 4.56, 3.32], "above_valence_edge_in_r2scan_ev": {"mean": 3.22, "standard_deviation": 0.5, "sites": 6}}, {"charges": "+2/−2", "above_valence_edge_in_hse06_ev": {"mean": 3.68, "standard_deviation": 0.18, "sites": 6}, "below_conduction_edge_in_hse06_ev": {"mean": 1.94, "standard_deviation": 0.13, "sites": 6}, "above_valence_edge_by_site_in_hse06_ev": [3.74, 3.47, 3.85, 3.5, 3.63, 3.89], "above_valence_edge_in_r2scan_ev": {"mean": 2.84, "standard_deviation": 0.17, "sites": 6}}, {"charges": "+2/−4", "above_valence_edge_in_hse06_ev": {"mean": 3.81, "standard_deviation": 0.13, "sites": 6}, "below_conduction_edge_in_hse06_ev": {"mean": 1.81, "standard_deviation": 0.13, "sites": 6}, "above_valence_edge_by_site_in_hse06_ev": [3.74, 3.85, 3.96, 3.66, 3.94, 3.7], "above_valence_edge_in_r2scan_ev": {"mean": 2.97, "standard_deviation": 0.12, "sites": 6}}], "vertical_levels": [{"from_charge": "+4", "to_charge": "+3", "above_valence_edge_in_hse06_ev": {"mean": 5.11, "sites": 1}, "below_conduction_edge_in_hse06_ev": {"mean": 0.65, "sites": 1}, "above_valence_edge_by_site_in_hse06_ev": [null, null, 5.11, null, null, null], "notes_on_hse06": ["At 5 of the 6 sites there is no value, as a carrier lay away from the defect, the orbital nearest the gap wasn't the defect's, the changed state wasn't found on it, or a calculation failed. The mean leaves such sites out."]}, {"from_charge": "+3", "to_charge": "+4", "above_valence_edge_in_hse06_ev": {"mean": 1.0, "standard_deviation": 0.48, "sites": 6}, "below_conduction_edge_in_hse06_ev": {"mean": 4.61, "standard_deviation": 0.45, "sites": 6}, "above_valence_edge_by_site_in_hse06_ev": [1.58, 0.62, 1.46, 1.23, 0.66, 0.46]}, {"from_charge": "+3", "to_charge": "+2", "above_valence_edge_in_hse06_ev": {"mean": 4.48, "standard_deviation": 0.33, "sites": 6}, "below_conduction_edge_in_hse06_ev": {"mean": 1.14, "standard_deviation": 0.31, "sites": 6}, "above_valence_edge_by_site_in_hse06_ev": [4.77, 4.09, 4.82, 4.65, 4.08, 4.46]}, {"from_charge": "+2", "to_charge": "+3", "above_valence_edge_in_hse06_ev": {"mean": -0.06, "standard_deviation": 0.27, "sites": 5}, "below_conduction_edge_in_hse06_ev": {"mean": 5.65, "standard_deviation": 0.33, "sites": 5}, "above_valence_edge_by_site_in_hse06_ev": [0.17, 0.21, null, -0.36, -0.32, -0.02], "notes_on_hse06": ["At 1 of the 6 sites there is no value, as a carrier lay away from the defect, the orbital nearest the gap wasn't the defect's, the changed state wasn't found on it, or a calculation failed. The mean leaves such sites out.", "At 3 of the 6 sites it lies within the valence band."]}, {"from_charge": "+2", "to_charge": "+1", "above_valence_edge_in_hse06_ev": {"mean": 5.11, "standard_deviation": 0.11, "sites": 3}, "below_conduction_edge_in_hse06_ev": {"mean": 0.57, "standard_deviation": 0.22, "sites": 3}, "above_valence_edge_by_site_in_hse06_ev": [null, null, 5.05, 5.24, 5.03, null], "notes_on_hse06": ["At 3 of the 6 sites there is no value, as a carrier lay away from the defect, the orbital nearest the gap wasn't the defect's, the changed state wasn't found on it, or a calculation failed. The mean leaves such sites out."]}, {"from_charge": "+1", "to_charge": "+2", "above_valence_edge_in_hse06_ev": {"mean": 2.02, "standard_deviation": 0.46, "sites": 6}, "below_conduction_edge_in_hse06_ev": {"mean": 3.6, "standard_deviation": 0.37, "sites": 6}, "above_valence_edge_by_site_in_hse06_ev": [2.32, 1.48, 2.63, 1.48, 2.07, 2.14]}, {"from_charge": "+1", "to_charge": "0", "above_valence_edge_in_hse06_ev": {"mean": 5.0, "standard_deviation": 0.43, "sites": 6}, "below_conduction_edge_in_hse06_ev": {"mean": 0.62, "standard_deviation": 0.33, "sites": 6}, "above_valence_edge_by_site_in_hse06_ev": [5.44, 4.44, 5.49, 4.61, 5.11, 4.92]}, {"from_charge": "0", "to_charge": "+1", "above_valence_edge_in_hse06_ev": {"mean": 1.78, "standard_deviation": 0.22, "sites": 6}, "below_conduction_edge_in_hse06_ev": {"mean": 3.84, "standard_deviation": 0.3, "sites": 6}, "above_valence_edge_by_site_in_hse06_ev": [1.61, 2.14, 1.96, 1.71, 1.57, 1.69]}, {"from_charge": "0", "to_charge": "−1", "above_valence_edge_in_hse06_ev": {"mean": 5.04, "standard_deviation": 0.31, "sites": 4}, "below_conduction_edge_in_hse06_ev": {"mean": 0.64, "standard_deviation": 0.36, "sites": 4}, "above_valence_edge_by_site_in_hse06_ev": [5.09, null, 4.6, null, 5.18, 5.3], "notes_on_hse06": ["At 2 of the 6 sites there is no value, as a carrier lay away from the defect, the orbital nearest the gap wasn't the defect's, the changed state wasn't found on it, or a calculation failed. The mean leaves such sites out."]}, {"from_charge": "−1", "to_charge": "0", "above_valence_edge_in_hse06_ev": {"mean": 2.13, "standard_deviation": 0.26, "sites": 6}, "below_conduction_edge_in_hse06_ev": {"mean": 3.48, "standard_deviation": 0.24, "sites": 6}, "above_valence_edge_by_site_in_hse06_ev": [1.83, 1.97, 2.28, 1.99, 2.17, 2.55]}, {"from_charge": "−1", "to_charge": "−2", "above_valence_edge_in_hse06_ev": {"mean": 4.96, "standard_deviation": 0.44, "sites": 6}, "below_conduction_edge_in_hse06_ev": {"mean": 0.66, "standard_deviation": 0.44, "sites": 6}, "above_valence_edge_by_site_in_hse06_ev": [4.55, 4.99, 5.18, 4.53, 4.83, 5.7], "notes_on_hse06": ["At 1 of the 6 sites it lies within the conduction band."]}, {"from_charge": "−2", "to_charge": "−1", "above_valence_edge_in_hse06_ev": {"mean": 2.1, "standard_deviation": 0.49, "sites": 6}, "below_conduction_edge_in_hse06_ev": {"mean": 3.52, "standard_deviation": 0.45, "sites": 6}, "above_valence_edge_by_site_in_hse06_ev": [1.34, 1.89, 2.36, 2.34, 2.75, 1.94]}, {"from_charge": "−3", "to_charge": "−2", "above_valence_edge_in_hse06_ev": {"mean": 2.07, "standard_deviation": 0.44, "sites": 6}, "below_conduction_edge_in_hse06_ev": {"mean": 3.54, "standard_deviation": 0.44, "sites": 6}, "above_valence_edge_by_site_in_hse06_ev": [1.51, 2.43, 2.34, 1.72, 2.58, 1.86]}, {"from_charge": "−3", "to_charge": "−4", "above_valence_edge_in_hse06_ev": {"mean": 4.86, "standard_deviation": 0.56, "sites": 6}, "below_conduction_edge_in_hse06_ev": {"mean": 0.75, "standard_deviation": 0.57, "sites": 6}, "above_valence_edge_by_site_in_hse06_ev": [4.01, 5.34, 4.98, 4.56, 5.57, 4.73]}, {"from_charge": "−4", "to_charge": "−3", "above_valence_edge_in_hse06_ev": {"mean": 2.54, "standard_deviation": 0.44, "sites": 6}, "below_conduction_edge_in_hse06_ev": {"mean": 3.08, "standard_deviation": 0.48, "sites": 6}, "above_valence_edge_by_site_in_hse06_ev": [2.06, 3.22, 2.71, 2.11, 2.75, 2.4]}], "u_by_charge_in_hse06_ev": {"+3": {"mean": -1.75, "standard_deviation": 0.25, "sites": 6}, "+2": {"mean": 1.78, "standard_deviation": 0.54, "sites": 6}, "+1": {"mean": -0.07, "standard_deviation": 0.42, "sites": 6}, "0": {"mean": 0.0, "standard_deviation": 0.54, "sites": 6}, "−1": {"mean": -0.25, "standard_deviation": 0.51, "sites": 6}, "−2": {"mean": 1.06, "standard_deviation": 0.8, "sites": 6}, "−3": {"mean": -0.92, "standard_deviation": 0.58, "sites": 6}}, "states_in_hse06": [{"charge": "+4", "sites_where_it_is_the_lowest_of_the_charges_tried_somewhere_in_the_gap": 6, "sites_by_unpaired_electrons": {"0": 6}, "bonds_of_the_added_C": {"O": {"mean_number": 3.2, "mean_length_angstrom": 1.3}}, "formation_energy_in_r2scan_ev": {"mean": -5.3, "standard_deviation": 0.65, "sites": 6}}, {"charge": "+3", "sites_by_where_its_carriers_lie": {"on or beside the defect": 6}, "sites_where_it_is_the_lowest_of_the_charges_tried_somewhere_in_the_gap": 0, "sites_by_unpaired_electrons": {"1": 6}, "sites_by_element_with_most_spin": {"C": 6}, "spin_on_the_added_C_where_the_state_has_unpaired_electrons": {"mean": 0.51, "standard_deviation": 0.05, "sites": 6}, "bonds_of_the_added_C": {"O": {"mean_number": 3.0, "mean_length_angstrom": 1.35}, "Hf": {"mean_number": 0.2, "mean_length_angstrom": 2.58}}, "formation_energy_in_r2scan_ev": {"mean": -2.41, "standard_deviation": 0.44, "sites": 6}}, {"charge": "+2", "sites_by_where_its_carriers_lie": {"on or beside the defect": 6}, "sites_where_it_is_the_lowest_of_the_charges_tried_somewhere_in_the_gap": 6, "sites_by_unpaired_electrons": {"0": 6}, "bonds_of_the_added_C": {"O": {"mean_number": 2.2, "mean_length_angstrom": 1.31}, "Hf": {"mean_number": 1.2, "mean_length_angstrom": 2.38}}, "formation_energy_in_r2scan_ev": {"mean": -1.21, "standard_deviation": 0.5, "sites": 6}}, {"charge": "+1", "sites_by_where_its_carriers_lie": {"on or beside the defect": 6}, "sites_where_it_is_the_lowest_of_the_charges_tried_somewhere_in_the_gap": 2, "sites_by_unpaired_electrons": {"1": 6}, "sites_by_element_with_most_spin": {"C": 6}, "spin_on_the_added_C_where_the_state_has_unpaired_electrons": {"mean": 0.55, "standard_deviation": 0.04, "sites": 6}, "bonds_of_the_added_C": {"O": {"mean_number": 2.0, "mean_length_angstrom": 1.37}, "Hf": {"mean_number": 1.7, "mean_length_angstrom": 2.3}}, "formation_energy_in_r2scan_ev": {"mean": 1.7, "standard_deviation": 0.34, "sites": 6}}, {"charge": "0", "sites_by_where_its_carriers_lie": {"on or beside the defect": 6}, "sites_where_it_is_the_lowest_of_the_charges_tried_somewhere_in_the_gap": 2, "sites_by_unpaired_electrons": {"0": 6}, "bonds_of_the_added_C": {"Hf": {"mean_number": 2.2, "mean_length_angstrom": 2.34}, "O": {"mean_number": 1.3, "mean_length_angstrom": 1.35}}, "formation_energy_in_r2scan_ev": {"mean": 4.59, "standard_deviation": 0.38, "sites": 6}}, {"charge": "−1", "sites_by_where_its_carriers_lie": {"on or beside the defect": 6}, "sites_where_it_is_the_lowest_of_the_charges_tried_somewhere_in_the_gap": 1, "sites_by_unpaired_electrons": {"1": 6}, "sites_by_element_with_most_spin": {"C": 6}, "spin_on_the_added_C_where_the_state_has_unpaired_electrons": {"mean": 0.59, "standard_deviation": 0.04, "sites": 6}, "bonds_of_the_added_C": {"Hf": {"mean_number": 3.3, "mean_length_angstrom": 2.35}, "O": {"mean_number": 1.0, "mean_length_angstrom": 1.37}}, "formation_energy_in_r2scan_ev": {"mean": 7.45, "standard_deviation": 0.42, "sites": 6}}, {"charge": "−2", "sites_by_where_its_carriers_lie": {"on or beside the defect": 6}, "sites_where_it_is_the_lowest_of_the_charges_tried_somewhere_in_the_gap": 5, "sites_by_unpaired_electrons": {"0": 6}, "bonds_of_the_added_C": {"Hf": {"mean_number": 3.5, "mean_length_angstrom": 2.27}, "O": {"mean_number": 1.0, "mean_length_angstrom": 1.51}}, "formation_energy_in_r2scan_ev": {"mean": 10.16, "standard_deviation": 0.3, "sites": 6}}, {"charge": "−3", "sites_by_where_its_carriers_lie": {"on or beside the defect": 6}, "sites_where_it_is_the_lowest_of_the_charges_tried_somewhere_in_the_gap": 0, "sites_by_unpaired_electrons": {"1": 6}, "sites_by_element_with_most_spin": {"C": 6}, "spin_on_the_added_C_where_the_state_has_unpaired_electrons": {"mean": 0.68, "standard_deviation": 0.04, "sites": 6}, "bonds_of_the_added_C": {"Hf": {"mean_number": 4.0, "mean_length_angstrom": 2.26}}, "formation_energy_in_r2scan_ev": {"mean": 13.72, "standard_deviation": 0.49, "sites": 6}}, {"charge": "−4", "sites_by_where_its_carriers_lie": {"on or beside the defect": 6}, "sites_where_it_is_the_lowest_of_the_charges_tried_somewhere_in_the_gap": 6, "sites_by_unpaired_electrons": {"0": 6}, "bonds_of_the_added_C": {"Hf": {"mean_number": 4.0, "mean_length_angstrom": 2.17}}, "formation_energy_in_r2scan_ev": {"mean": 16.6, "standard_deviation": 0.91, "sites": 6}}], "film": {"cells": 6, "atoms_in_a_cell": {"Hf": 36, "O": 72}, "atoms_of_all_its_cells_by_number_of_bonds_in_r2scan": {"Hf": {"5": 4, "6": 77, "7": 113, "8": 20, "9": 2}, "O": {"2": 9, "3": 265, "4": 152, "5": 6}}, "density_in_r2scan_rvv10_g_per_cm3": 9.64, "static_dielectric_constant_in_r2scan": 19.14, "electronic_dielectric_constant_in_r2scan": 4.52, "gap_in_hse06_ev": 5.62, "gap_in_r2scan_ev": 4.49, "cells_found_to_trap_one_hole_stably_with_nothing_added_in_hse06": "6 of 6", "level_of_that_hole_above_valence_edge_in_hse06_ev": {"mean": 1.0, "standard_deviation": 0.14, "sites": 6}, "cells_found_to_trap_one_electron_stably_with_nothing_added_in_hse06": "5 of 5", "level_of_that_electron_above_valence_edge_in_hse06_ev": {"mean": 5.04, "standard_deviation": 0.13, "sites": 5}}, "run_times": ["a batch of r²SCAN relaxations in our DFT code, 393 runs (108 to 109 atoms): 16 to 1,471 s each on 16 vCPUs (AMD EPYC, Intel Xeon).", "a batch of HSE06 relaxations in our DFT code, 68 runs (108 to 109 atoms): 60 to 635 s each on 16 vCPUs (AMD EPYC).", "a batch of HSE06 single points in our DFT code, 6 runs (109 atoms): 929 to 1,648 s each on 16 vCPUs (AMD EPYC, Intel Xeon)."]}